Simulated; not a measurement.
{"formula": "CeO2", "space_group": "Fm-3m", "property": "the elastic constants, and the bulk, shear and Young's moduli", "method": {"name": "small strains, starting from the crystal as relaxed in MS2", "program": "VASP 6.6.1", "run_in": "MS2", "as_run": ["VASP strained the relaxed crystal, in MS2."], "in_general": "The cell is strained slightly along each independent direction, its atoms are relaxed, and the elastic constants are read from the stresses, in the ground state's own method and magnetic order. The moduli are Hill's means for a dense polycrystal at 0 K. They say how a perfect crystal gives at first, and nothing of when it yields or breaks. Our DFT code, VASP or ABINIT gives the forces and stresses, and our own scripts fit the constants to them. Outside our DFT code they also relax the atoms, and they correct VASP's stress for its cutoff."}, "notes": ["VASP strained the relaxed crystal, in MS2."], "structure": {"cell": {"a": 5.413}, "sites": [["Ce", "4a", 0, 0, 0], ["O", "8c", 0.25, 0.25, 0.25]], "relaxed_in": "MS2", "starting_structure": "a measured one from the Crystallography Open Database"}, "values": {"bulk_modulus_in_GPa": 193, "shear_modulus_in_GPa": 79, "Young's_modulus_in_GPa": 209}, "notes_on_the_results": {"notes": ["Elastic constants in GPa (atoms relaxed under strains of about 1%): C₁₁ = 363, C₁₂ = 107, C₄₄ = 56.7.", "A polycrystal, by Hill's mean: bulk modulus 193 GPa, shear modulus 79.0 GPa, Young's modulus 209 GPa, Poisson's ratio 0.32."]}, "run_times": {"this_calculation": ["The learned potential PET-OMat, finite-difference Hessian to precondition DFT's relaxation, 2 runs (3 atoms): 10 s each on 4 vCPUs (AMD EPYC).", "VASP, MS2 relaxation in a fixed cell for the elastic constants, 2 runs (3 atoms, 432 k-points): 2.1 min (4 steps) and 2.2 min (9 steps) on 4 vCPUs (AMD EPYC).", "Together these used 18 vCPU-minutes."]}}